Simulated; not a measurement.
{"material": "amorphous Si₀.₉Al₀.₁O₁.₁₉N₀.₅₁ on 4H-SiC", "family": "amorphous insulators on GaN and silicon carbide", "design": {"channel": "4H-SiC", "host": "Si", "guest": "Al", "share": 0.1, "nitrogen": 0.3}, "what": "one periodic stack of amorphous Si₀.₉Al₀.₁O₁.₁₉N₀.₅₁ and 4H-SiC(0001), with two interfaces", "formula": "Al4C120H24N24O56Si157", "method": "Quenched from the melt with the learned potential PET-MAD, and partly relaxed in r²SCAN with the channel's inner planes held. The barriers use this stack's line-up, HSE06 edges for the channel, and dielectric-dependent PBE0 edges for the vibrating glass. The channel is two mirrored halves, whose backs are capped with hydrogen and face each other across a gap.", "check_against_measurements": {"summary": "Barriers for holes were compared with 18 photoemission values from three groups, mostly of simple oxides on GaN. A change of insulator within one group's values was 0.63 eV off, against 1.03 eV for predicting no change, but among the metal oxides alone it was hardly better than predicting no change. Barriers for electrons failed the same check (1.6 eV off, no better than no change), and oxynitrides, the interface's own dipole and the other properties are unchecked.", "properties": {"barrier for holes": {"bar": "missed, with an error in a change of 0.63 eV, where 0.5 was allowed and predicting no change gives 1.03", "least_change_taken_as_resolved": "0.65 eV"}}, "failed": {"barrier for electrons": "an error in a change of 1.63 eV, against a bar of 0.50 and 1.60 for predicting no change"}}, "known_limit": "Against 12 measured cases on GaN and SiC, ten of this method's conduction edges were within about 0.8 eV, as often high as low. MgO's was about 3 eV too low, and that of an oxide of Al and Ti 1.5 eV too high. So a change in the barrier for electrons between insulators was no better than predicting none.", "caveats": ["By our own rule, a cell is partly crystallised if its cations' strongest Bragg peak is over half a perfect crystal's. Glassy ones have 0.15 to 0.4 of it, and some lie between.", "The hybrid's gaps of these glasses can miss those of real films by about 2 eV either way. Silica's is 9.9 eV against a measured 8.9 (Afanas'ev and Stesmans, 2000), and MgO's barriers on GaN are 2.3 eV for holes and 0.1 for electrons, against a measured 1.2 and 2.8 (Supardan and colleagues, 2019)."], "against_photoemission": "This very pair wasn't compared. In the check's SiO₂ on 4H-SiC, the insulator's conduction edge over the channel's valence edge is 0.13 eV above one group's measured value, and the barrier for holes is 0.88 eV above one group's measured value. Nitrogen moves the valence edge, and this design may miss by another amount.", "quench_ps": 13.8, "partly_crystallised": false, "strongest_bragg_peak_of_the_cations": 0.18, "barriers_ev": {"electrons": 2.362, "holes": 1.618}, "r2scan_gap_at_one_k_point_ev": 2.148, "largest_force_left_ev_angstrom": 0.108, "structure_from_learned_potential": {"lattice_angstrom": [[9.228, 5.328, 0.0], [-9.228, 5.328, 0.0], [0.0, 0.0, 44.468]], "sites_fractional": [["Si", 0.0058, 0.5061, 0.6162], ["Si", 0.1667, 0.8346, 0.6141], ["Si", 0.9995, 0.9945, 0.6139], ["Si", 0.1786, 0.3405, 0.6162], ["Si", 0.3385, 0.6723, 0.6181], ["Si", 0.3381, 0.1716, 0.6172], ["Si", 0.5047, 0.501, 0.6153], ["Si", 0.6668, 0.8273, 0.6182], ["Si", 0.5042, 0.0064, 0.6174], ["Si", 0.673, 0.3353, 0.6157], ["Si", 0.8269, 0.6641, 0.6171], ["Si", 0.8483, 0.1679, 0.6172], ["C", 0.1719, 0.6692, 0.6011], ["C", 0.3364, 0.0043, 0.6026], ["C", 0.1693, 0.1678, 0.6028], ["C", 0.3407, 0.506, 0.6023], ["C", 0.5051, 0.8384, 0.6043], ["C", 0.5043, 0.335, 0.6017], ["C", 0.6658, 0.6663, 0.6012], ["C", 0.8324, 0.9964, 0.6023], ["C", 0.6762, 0.1684, 0.6034], ["C", 0.8369, 0.5023, 0.6028], ["C", 0.9974, 0.8287, 0.6014], ["C", 0.0083, 0.3385, 0.6033], ["Si", 0.1678, 0.6668, 0.5594], ["Si", 0.3341, 0.0012, 0.5598], ["Si", 0.1676, 0.1671, 0.5598], ["Si", 0.3347, 0.5015, 0.5597], ["Si", 0.5009, 0.8343, 0.5606], ["Si", 0.5007, 0.3338, 0.5594], ["Si", 0.6662, 0.6666, 0.5593], ["Si", 0.8319, 0.9988, 0.5597], ["Si", 0.6687, 0.1666, 0.5602], ["Si", 0.834, 0.5007, 0.5599], ["Si", 0.9988, 0.8318, 0.5592], ["Si", 0.0015, 0.3343, 0.56], ["C", 0.1667, 0.5, 0.5456], ["C", 0.3333, 0.8333, 0.5456], ["C", 0.1667, 1.0, 0.5456], ["C", 0.3333, 0.3333, 0.5456], ["C", 0.5, 0.6667, 0.5456], ["C", 0.5, 0.1667, 0.5456], ["C", 0.6667, 0.5, 0.5456], ["C", 0.8333, 0.8333, 0.5456], ["C", 0.6667, 1.0, 0.5456], ["C", 0.8333, 0.3333, 0.5456], ["C", 0.0, 0.6667, 0.5456], ["C", 0.0, 0.1667, 0.5456], ["Si", 0.1667, 0.5, 0.503], ["Si", 0.3333, 0.8333, 0.503], ["Si", 0.1667, 1.0, 0.503], ["Si", 0.3333, 0.3333, 0.503], ["Si", 0.5, 0.6667, 0.503], ["Si", 0.5, 0.1667, 0.503], ["Si", 0.6667, 0.5, 0.503], ["Si", 0.8333, 0.8333, 0.503], ["Si", 0.6667, 1.0, 0.503], ["Si", 0.8333, 0.3333, 0.503], ["Si", 0.0, 0.6667, 0.503], ["Si", 0.0, 0.1667, 0.503], ["C", 0.1667, 0.6667, 0.4888], ["C", 0.3333, 0.0, 0.4888], ["C", 0.1667, 0.1667, 0.4888], ["C", 0.3333, 0.5, 0.4888], ["C", 0.5, 0.8333, 0.4888], ["C", 0.5, 0.3333, 0.4888], ["C", 0.6667, 0.6667, 0.4888], ["C", 0.8333, 0.0, 0.4888], ["C", 0.6667, 0.1667, 0.4888], ["C", 0.8333, 0.5, 0.4888], ["C", 0.0, 0.8333, 0.4888], ["C", 0.0, 0.3333, 0.4888], ["Si", 0.1667, 0.6667, 0.4464], ["Si", 0.3333, 0.0, 0.4464], ["Si", 0.1667, 0.1667, 0.4464], ["Si", 0.3333, 0.5, 0.4464], ["Si", 0.5, 0.8333, 0.4464], ["Si", 0.5, 0.3333, 0.4464], ["Si", 0.6667, 0.6667, 0.4464], ["Si", 0.8333, 0.0, 0.4464], ["Si", 0.6667, 0.1667, 0.4464], ["Si", 0.8333, 0.5, 0.4464], ["Si", 0.0, 0.8333, 0.4464], ["Si", 0.0, 0.3333, 0.4464], ["C", 1.0, 0.5, 0.4324], ["C", 0.1667, 0.8333, 0.4324], ["C", 0.0, 0.0, 0.4324], ["C", 0.1667, 0.3333, 0.4324], ["C", 0.3333, 0.6667, 0.4324], ["C", 0.3333, 0.1667, 0.4324], ["C", 0.5, 0.5, 0.4324], ["C", 0.6667, 0.8333, 0.4324], ["C", 0.5, 1.0, 0.4324], ["C", 0.6667, 0.3333, 0.4324], ["C", 0.8333, 0.6667, 0.4324], ["C", 0.8333, 0.1667, 0.4324], ["Si", 1.0, 0.5, 0.3898], ["Si", 0.1667, 0.8333, 0.3898], ["Si", 0.0, 0.0, 0.3898], ["Si", 0.1667, 0.3333, 0.3898], ["Si", 0.3333, 0.6667, 0.3898], ["Si", 0.3333, 0.1667, 0.3898], ["Si", 0.5, 0.5, 0.3898], ["Si", 0.6667, 0.8333, 0.3898], ["Si", 0.5, 1.0, 0.3898], ["Si", 0.6667, 0.3333, 0.3898], ["Si", 0.8333, 0.6667, 0.3898], ["Si", 0.8333, 0.1667, 0.3898], ["C", 0.1667, 0.6667, 0.3756], ["C", 0.3333, 0.0, 0.3756], ["C", 0.1667, 0.1667, 0.3756], ["C", 0.3333, 0.5, 0.3756], ["C", 0.5, 0.8333, 0.3756], ["C", 0.5, 0.3333, 0.3756], ["C", 0.6667, 0.6667, 0.3756], ["C", 0.8333, 0.0, 0.3756], ["C", 0.6667, 0.1667, 0.3756], ["C", 0.8333, 0.5, 0.3756], ["C", 0.0, 0.8333, 0.3756], ["C", 0.0, 0.3333, 0.3756], ["H", 0.1667, 0.6667, 0.3515], ["H", 0.3333, 0.0, 0.3515], ["H", 0.1667, 0.1667, 0.3515], ["H", 0.3333, 0.5, 0.3515], ["H", 0.5, 0.8333, 0.3515], ["H", 0.5, 0.3333, 0.3515], ["H", 0.6667, 0.6667, 0.3515], ["H", 0.8333, 0.0, 0.3515], ["H", 0.6667, 0.1667, 0.3515], ["H", 0.8333, 0.5, 0.3515], ["H", 0.0, 0.8333, 0.3515], ["H", 0.0, 0.3333, 0.3515], ["Si", 0.0018, 0.5049, 0.0], ["Si", 0.1617, 0.8413, 0.9974], ["Si", 0.9941, 0.0003, 0.0008], ["Si", 0.1624, 0.3339, 0.9978], ["Si", 0.3313, 0.6672, 0.0011], ["Si", 0.3322, 0.1743, 0.0008], ["Si", 0.5026, 0.5046, 0.0013], ["Si", 0.6654, 0.8365, 0.002], ["Si", 0.498, 0.0018, 0.0013], ["Si", 0.667, 0.3403, 0.0002], ["Si", 0.8342, 0.6705, 0.0027], ["Si", 0.8302, 0.1711, 0.9977], ["C", 0.1661, 0.6746, 0.0133], ["C", 0.3306, 0.0035, 0.0126], ["C", 0.1632, 0.1695, 0.0138], ["C", 0.3315, 0.499, 0.0136], ["C", 0.4971, 0.8343, 0.015], ["C", 0.5004, 0.3368, 0.0149], ["C", 0.6673, 0.6713, 0.0155], ["C", 0.8307, 0.006, 0.0143], ["C", 0.6659, 0.1715, 0.0132], ["C", 0.835, 0.5026, 0.0147], ["C", 0.9994, 0.8369, 0.0147], ["C", 0.9971, 0.3347, 0.0131], ["Si", 0.1664, 0.6688, 0.0562], ["Si", 0.3323, 0.0, 0.0562], ["Si", 0.1661, 0.168, 0.0565], ["Si", 0.3326, 0.4991, 0.0564], ["Si", 0.4992, 0.8331, 0.0572], ["Si", 0.5001, 0.3337, 0.0571], ["Si", 0.6666, 0.6676, 0.0574], ["Si", 0.8332, 0.0019, 0.0567], ["Si", 0.6674, 0.168, 0.0564], ["Si", 0.8339, 0.5001, 0.057], ["Si", 0.0004, 0.8339, 0.0569], ["Si", 0.9991, 0.3328, 0.0561], ["C", 0.1667, 0.5, 0.0707], ["C", 0.3333, 0.8333, 0.0707], ["C", 0.1667, 1.0, 0.0707], ["C", 0.3333, 0.3333, 0.0707], ["C", 0.5, 0.6667, 0.0707], ["C", 0.5, 0.1667, 0.0707], ["C", 0.6667, 0.5, 0.0707], ["C", 0.8333, 0.8333, 0.0707], ["C", 0.6667, 1.0, 0.0707], ["C", 0.8333, 0.3333, 0.0707], ["C", 0.0, 0.6667, 0.0707], ["C", 0.0, 0.1667, 0.0707], ["Si", 0.1667, 0.5, 0.1132], ["Si", 0.3333, 0.8333, 0.1132], ["Si", 0.1667, 1.0, 0.1132], ["Si", 0.3333, 0.3333, 0.1132], ["Si", 0.5, 0.6667, 0.1132], ["Si", 0.5, 0.1667, 0.1132], ["Si", 0.6667, 0.5, 0.1132], ["Si", 0.8333, 0.8333, 0.1132], ["Si", 0.6667, 1.0, 0.1132], ["Si", 0.8333, 0.3333, 0.1132], ["Si", 0.0, 0.6667, 0.1132], ["Si", 0.0, 0.1667, 0.1132], ["C", 0.1667, 0.6667, 0.1274], ["C", 0.3333, 0.0, 0.1274], ["C", 0.1667, 0.1667, 0.1274], ["C", 0.3333, 0.5, 0.1274], ["C", 0.5, 0.8333, 0.1274], ["C", 0.5, 0.3333, 0.1274], ["C", 0.6667, 0.6667, 0.1274], ["C", 0.8333, 0.0, 0.1274], ["C", 0.6667, 0.1667, 0.1274], ["C", 0.8333, 0.5, 0.1274], ["C", 0.0, 0.8333, 0.1274], ["C", 0.0, 0.3333, 0.1274], ["Si", 0.1667, 0.6667, 0.1699], ["Si", 0.3333, 0.0, 0.1699], ["Si", 0.1667, 0.1667, 0.1699], ["Si", 0.3333, 0.5, 0.1699], ["Si", 0.5, 0.8333, 0.1699], ["Si", 0.5, 0.3333, 0.1699], ["Si", 0.6667, 0.6667, 0.1699], ["Si", 0.8333, 0.0, 0.1699], ["Si", 0.6667, 0.1667, 0.1699], ["Si", 0.8333, 0.5, 0.1699], ["Si", 0.0, 0.8333, 0.1699], ["Si", 0.0, 0.3333, 0.1699], ["C", 1.0, 0.5, 0.1839], ["C", 0.1667, 0.8333, 0.1839], ["C", 0.0, 0.0, 0.1839], ["C", 0.1667, 0.3333, 0.1839], ["C", 0.3333, 0.6667, 0.1839], ["C", 0.3333, 0.1667, 0.1839], ["C", 0.5, 0.5, 0.1839], ["C", 0.6667, 0.8333, 0.1839], ["C", 0.5, 1.0, 0.1839], ["C", 0.6667, 0.3333, 0.1839], ["C", 0.8333, 0.6667, 0.1839], ["C", 0.8333, 0.1667, 0.1839], ["Si", 1.0, 0.5, 0.2265], ["Si", 0.1667, 0.8333, 0.2265], ["Si", 0.0, 0.0, 0.2265], ["Si", 0.1667, 0.3333, 0.2265], ["Si", 0.3333, 0.6667, 0.2265], ["Si", 0.3333, 0.1667, 0.2265], ["Si", 0.5, 0.5, 0.2265], ["Si", 0.6667, 0.8333, 0.2265], ["Si", 0.5, 1.0, 0.2265], ["Si", 0.6667, 0.3333, 0.2265], ["Si", 0.8333, 0.6667, 0.2265], ["Si", 0.8333, 0.1667, 0.2265], ["C", 0.1667, 0.6667, 0.2407], ["C", 0.3333, 0.0, 0.2407], ["C", 0.1667, 0.1667, 0.2407], ["C", 0.3333, 0.5, 0.2407], ["C", 0.5, 0.8333, 0.2407], ["C", 0.5, 0.3333, 0.2407], ["C", 0.6667, 0.6667, 0.2407], ["C", 0.8333, 0.0, 0.2407], ["C", 0.6667, 0.1667, 0.2407], ["C", 0.8333, 0.5, 0.2407], ["C", 0.0, 0.8333, 0.2407], ["C", 0.0, 0.3333, 0.2407], ["H", 0.1667, 0.6667, 0.2647], ["H", 0.3333, 0.0, 0.2647], ["H", 0.1667, 0.1667, 0.2647], ["H", 0.3333, 0.5, 0.2647], ["H", 0.5, 0.8333, 0.2647], ["H", 0.5, 0.3333, 0.2647], ["H", 0.6667, 0.6667, 0.2647], ["H", 0.8333, 0.0, 0.2647], ["H", 0.6667, 0.1667, 0.2647], ["H", 0.8333, 0.5, 0.2647], ["H", 0.0, 0.8333, 0.2647], ["H", 0.0, 0.3333, 0.2647], ["O", 0.6615, 0.3228, 0.6524], ["O", 0.0861, 0.9105, 0.7906], ["O", 0.7475, 0.6549, 0.7052], ["Si", 0.1668, 0.6824, 0.6638], ["N", 0.6879, 0.5522, 0.9137], ["N", 0.2803, 0.8523, 0.8281], ["Si", 0.8154, 0.6954, 0.7393], ["Si", 0.8311, 0.2161, 0.9188], ["N", 0.013, 0.5842, 0.7972], ["Si", 0.6586, 0.6584, 0.6752], ["Si", 0.8865, 0.0206, 0.7336], ["N", 0.9852, 0.9936, 0.9629], ["Si", 0.6374, 0.9723, 0.9493], ["Si", 0.7388, 0.922, 0.7752], ["N", 0.1459, 0.3397, 0.9581], ["O", 0.8196, 0.359, 0.758], ["O", 0.4862, 0.6368, 0.9105], ["Si", 0.2954, 0.7108, 0.8421], ["Si", 0.4054, 0.5199, 0.7288], ["Si", 0.808, 0.2263, 0.8317], ["N", 0.3436, 0.3522, 0.7109], ["O", 0.585, 0.3141, 0.8715], ["O", 0.963, 0.3526, 0.9027], ["Al", 0.0227, 0.1523, 0.9408], ["O", 0.8148, 0.6807, 0.8602], ["Si", 0.0033, 0.4766, 0.8272], ["O", 0.4203, 0.1351, 0.9158], ["N", 0.9988, 0.3064, 0.8259], ["O", 0.6554, 0.7928, 0.6551], ["O", 0.9493, 0.8149, 0.9126], ["O", 0.3913, 0.1752, 0.8328], ["Si", 0.3369, 0.0111, 0.8466], ["O", 0.292, 0.5758, 0.7266], ["Si", 0.3456, 0.3426, 0.6713], ["O", 0.6818, 0.202, 0.9102], ["O", 0.7849, 0.6483, 0.6525], ["O", 0.4712, 0.0343, 0.8683], ["O", 0.5409, 0.0853, 0.7537], ["O", 0.7621, 0.1114, 0.8598], ["O", 0.1158, 0.1506, 0.6907], ["O", 0.1979, 0.7186, 0.6988], ["O", 0.5013, 0.0379, 0.654], ["O", 0.3918, 0.3622, 0.9146], ["O", 0.6747, 0.3712, 0.9633], ["O", 0.0227, 0.5318, 0.653], ["Si", 0.7327, 0.1884, 0.7689], ["Si", 0.0421, 0.0311, 0.7856], ["Si", 0.1367, 0.0938, 0.8767], ["N", 0.7885, 0.0779, 0.7536], ["O", 0.5781, 0.9181, 0.9158], ["N", 0.8109, 0.1476, 0.9564], ["Si", 0.5316, 0.7847, 0.8925], ["O", 0.0241, 0.5084, 0.9633], ["Al", 0.159, 0.7957, 0.7947], ["O", 0.2165, 0.2606, 0.8615], ["N", 0.1281, 0.5722, 0.8551], ["O", 0.8383, 0.3907, 0.842], ["O", 0.503, 0.4953, 0.6552], ["O", 0.3308, 0.1906, 0.9645], ["O", 0.8477, 0.0063, 0.6985], ["N", 0.9675, 0.6729, 0.7412], ["Si", 0.2029, 0.1743, 0.7224], ["Si", 0.8513, 0.6589, 0.895], ["O", 0.217, 0.3507, 0.6526], ["O", 0.4811, 0.8699, 0.7182], ["Si", 0.5179, 0.5097, 0.8996], ["O", 0.6261, 0.6979, 0.815], ["N", 0.283, 0.8254, 0.7625], ["O", 0.513, 0.9966, 0.9647], ["O", 0.5683, 0.4164, 0.8114], ["Al", 0.1524, 0.7417, 0.7338], ["O", 0.8256, 0.6581, 0.9659], ["Si", 0.5678, 0.4531, 0.7763], ["O", 0.1444, 0.8606, 0.9598], ["Si", 0.504, 0.3455, 0.8436], ["N", 0.6935, 0.1558, 0.8043], ["N", 0.323, 0.6809, 0.6561], ["O", 0.8975, 0.1696, 0.6531], ["Si", 0.4676, 0.1718, 0.7355], ["N", 0.4662, 0.5357, 0.7666], ["O", 0.5354, 0.5135, 0.965], ["Si", 0.518, 0.1884, 0.6678], ["N", 0.5528, 0.8377, 0.7776], ["O", 0.4033, 0.7587, 0.8704], ["O", 0.2011, 0.9914, 0.8677], ["O", 0.2937, 0.0882, 0.7288], ["N", 0.9813, 0.0537, 0.8578], ["Si", 0.0582, 0.524, 0.8907], ["N", 0.7404, 0.5641, 0.7672], ["Si", 0.4572, 0.8915, 0.7531], ["Si", 0.8201, 0.0075, 0.8725], ["O", 0.3483, 0.6355, 0.8155], ["O", 0.9841, 0.9763, 0.6502], ["O", 0.8746, 0.9783, 0.7994], ["O", 0.3145, 0.6435, 0.9647], ["O", 0.1889, 0.5724, 0.9147], ["O", 0.9519, 0.5872, 0.8973], ["Si", 0.6643, 0.6789, 0.8497], ["N", 0.806, 0.8474, 0.7488], ["O", 0.8698, 0.0854, 0.9083], ["O", 0.5015, 0.303, 0.7575], ["O", 0.6583, 0.8474, 0.9652], ["N", 0.0633, 0.1018, 0.7478], ["Si", 0.5424, 0.1698, 0.8908], ["N", 0.1472, 0.0968, 0.9169], ["O", 0.156, 0.8198, 0.6506], ["N", 0.3675, 0.2023, 0.6567], ["O", 0.5137, 0.6352, 0.7004], ["N", 0.6849, 0.828, 0.8716], ["N", 0.5218, 0.5088, 0.8611], ["Al", 0.3848, 0.7112, 0.6971], ["Si", 0.0835, 0.2144, 0.8355], ["Si", 0.6821, 0.5214, 0.951], ["O", 0.5473, 0.2103, 0.7033], ["Si", 0.8873, 0.5339, 0.768], ["O", 0.144, 0.1742, 0.8057], ["Si", 0.17, 0.511, 0.9487], ["Si", 0.9628, 0.0835, 0.6722], ["Si", 0.0533, 0.9191, 0.9393], ["Si", 0.4847, 0.6693, 0.7936], ["Si", 0.3292, 0.2042, 0.9287]]}, "structure_after_r2scan": {"lattice_angstrom": [[9.228, 5.328, 0.0], [-9.228, 5.328, 0.0], [0.0, 0.0, 44.468]], "sites_fractional": [["Si", 0.0041, 0.5031, 0.6159], ["Si", 0.166, 0.8322, 0.6142], ["Si", 0.999, 0.9925, 0.6138], ["Si", 0.1773, 0.3373, 0.6161], ["Si", 0.3371, 0.6691, 0.6179], ["Si", 0.3372, 0.1683, 0.617], ["Si", 0.5037, 0.4981, 0.6151], ["Si", 0.6656, 0.8242, 0.6181], ["Si", 0.5033, 0.0033, 0.6173], ["Si", 0.6718, 0.3325, 0.6158], ["Si", 0.8266, 0.6618, 0.6169], ["Si", 0.847, 0.1653, 0.6172], ["C", 0.1707, 0.6669, 0.6009], ["C", 0.3355, 0.0013, 0.6025], ["C", 0.1685, 0.1653, 0.6026], ["C", 0.3397, 0.5034, 0.6022], ["C", 0.5043, 0.8357, 0.6042], ["C", 0.5036, 0.3325, 0.6016], ["C", 0.6652, 0.6638, 0.601], ["C", 0.8316, 0.9941, 0.6022], ["C", 0.6754, 0.1661, 0.6032], ["C", 0.8355, 0.4996, 0.6027], ["C", 0.9973, 0.8271, 0.6013], ["C", 0.0073, 0.3361, 0.6032], ["Si", 0.1676, 0.6665, 0.5594], ["Si", 0.3338, 0.0006, 0.5598], ["Si", 0.1675, 0.1666, 0.5598], ["Si", 0.3346, 0.5012, 0.5597], ["Si", 0.501, 0.834, 0.5606], ["Si", 0.5006, 0.3334, 0.5595], ["Si", 0.666, 0.6662, 0.5593], ["Si", 0.8315, 0.9983, 0.5598], ["Si", 0.6688, 0.1662, 0.5602], ["Si", 0.8336, 0.5002, 0.5599], ["Si", 0.9987, 0.8313, 0.5593], ["Si", 0.0014, 0.334, 0.5601], ["C", 0.1667, 0.5, 0.5456], ["C", 0.3333, 0.8333, 0.5456], ["C", 0.1667, 1.0, 0.5456], ["C", 0.3333, 0.3333, 0.5456], ["C", 0.5, 0.6667, 0.5456], ["C", 0.5, 0.1667, 0.5456], ["C", 0.6667, 0.5, 0.5456], ["C", 0.8333, 0.8333, 0.5456], ["C", 0.6667, 1.0, 0.5456], ["C", 0.8333, 0.3333, 0.5456], ["C", 0.0, 0.6667, 0.5456], ["C", 0.0, 0.1667, 0.5456], ["Si", 0.1667, 0.5, 0.503], ["Si", 0.3333, 0.8333, 0.503], ["Si", 0.1667, 1.0, 0.503], ["Si", 0.3333, 0.3333, 0.503], ["Si", 0.5, 0.6667, 0.503], ["Si", 0.5, 0.1667, 0.503], ["Si", 0.6667, 0.5, 0.503], ["Si", 0.8333, 0.8333, 0.503], ["Si", 0.6667, 1.0, 0.503], ["Si", 0.8333, 0.3333, 0.503], ["Si", 0.0, 0.6667, 0.503], ["Si", 0.0, 0.1667, 0.503], ["C", 0.1667, 0.6667, 0.4888], ["C", 0.3333, 0.0, 0.4888], ["C", 0.1667, 0.1667, 0.4888], ["C", 0.3333, 0.5, 0.4888], ["C", 0.5, 0.8333, 0.4888], ["C", 0.5, 0.3333, 0.4888], ["C", 0.6667, 0.6667, 0.4888], ["C", 0.8333, 0.0, 0.4888], ["C", 0.6667, 0.1667, 0.4888], ["C", 0.8333, 0.5, 0.4888], ["C", 0.0, 0.8333, 0.4888], ["C", 0.0, 0.3333, 0.4888], ["Si", 0.1667, 0.6667, 0.4464], ["Si", 0.3333, 0.0, 0.4464], ["Si", 0.1667, 0.1667, 0.4464], ["Si", 0.3333, 0.5, 0.4464], ["Si", 0.5, 0.8333, 0.4464], ["Si", 0.5, 0.3333, 0.4464], ["Si", 0.6667, 0.6667, 0.4464], ["Si", 0.8333, 0.0, 0.4464], ["Si", 0.6667, 0.1667, 0.4464], ["Si", 0.8333, 0.5, 0.4464], ["Si", 0.0, 0.8333, 0.4464], ["Si", 0.0, 0.3333, 0.4464], ["C", 1.0, 0.5, 0.4324], ["C", 0.1667, 0.8333, 0.4324], ["C", 0.0, 0.0, 0.4324], ["C", 0.1667, 0.3333, 0.4324], ["C", 0.3333, 0.6667, 0.4324], ["C", 0.3333, 0.1667, 0.4324], ["C", 0.5, 0.5, 0.4324], ["C", 0.6667, 0.8333, 0.4324], ["C", 0.5, 1.0, 0.4324], ["C", 0.6667, 0.3333, 0.4324], ["C", 0.8333, 0.6667, 0.4324], ["C", 0.8333, 0.1667, 0.4324], ["Si", 1.0, 0.5, 0.3898], ["Si", 0.1667, 0.8333, 0.3898], ["Si", 0.0, 0.0, 0.3898], ["Si", 0.1667, 0.3333, 0.3898], ["Si", 0.3333, 0.6667, 0.3898], ["Si", 0.3333, 0.1667, 0.3898], ["Si", 0.5, 0.5, 0.3898], ["Si", 0.6667, 0.8333, 0.3898], ["Si", 0.5, 1.0, 0.3898], ["Si", 0.6667, 0.3333, 0.3898], ["Si", 0.8333, 0.6667, 0.3898], ["Si", 0.8333, 0.1667, 0.3898], ["C", 0.1667, 0.6667, 0.3756], ["C", 0.3333, 0.0, 0.3756], ["C", 0.1667, 0.1667, 0.3756], ["C", 0.3333, 0.5, 0.3756], ["C", 0.5, 0.8333, 0.3756], ["C", 0.5, 0.3333, 0.3756], ["C", 0.6667, 0.6667, 0.3756], ["C", 0.8333, 0.0, 0.3756], ["C", 0.6667, 0.1667, 0.3756], ["C", 0.8333, 0.5, 0.3756], ["C", 0.0, 0.8333, 0.3756], ["C", 0.0, 0.3333, 0.3756], ["H", 0.1667, 0.6667, 0.3515], ["H", 0.3333, 0.0, 0.3515], ["H", 0.1667, 0.1667, 0.3515], ["H", 0.3333, 0.5, 0.3515], ["H", 0.5, 0.8333, 0.3515], ["H", 0.5, 0.3333, 0.3515], ["H", 0.6667, 0.6667, 0.3515], ["H", 0.8333, 0.0, 0.3515], ["H", 0.6667, 0.1667, 0.3515], ["H", 0.8333, 0.5, 0.3515], ["H", 0.0, 0.8333, 0.3515], ["H", 0.0, 0.3333, 0.3515], ["Si", 0.9995, 0.5014, 0.9999], ["Si", 0.1598, 0.8371, 0.9975], ["Si", 0.9924, 0.996, 0.0004], ["Si", 0.1605, 0.3302, 0.9976], ["Si", 0.3289, 0.6636, 0.0007], ["Si", 0.3307, 0.1705, 0.0005], ["Si", 0.5007, 0.5013, 0.0011], ["Si", 0.6632, 0.8323, 0.002], ["Si", 0.4963, 0.998, 0.0008], ["Si", 0.6648, 0.337, 0.0001], ["Si", 0.8319, 0.6669, 0.0024], ["Si", 0.8278, 0.1665, 0.9973], ["C", 0.1644, 0.6714, 0.0133], ["C", 0.3295, 0.0005, 0.0125], ["C", 0.1617, 0.1659, 0.0136], ["C", 0.3301, 0.4963, 0.0135], ["C", 0.4948, 0.8306, 0.015], ["C", 0.498, 0.3334, 0.0148], ["C", 0.6654, 0.6681, 0.0155], ["C", 0.8292, 0.0025, 0.0141], ["C", 0.6639, 0.1683, 0.0129], ["C", 0.8333, 0.4997, 0.0147], ["C", 0.9973, 0.8332, 0.0147], ["C", 0.9953, 0.3315, 0.013], ["Si", 0.1661, 0.6684, 0.0561], ["Si", 0.3322, 0.9994, 0.056], ["Si", 0.1657, 0.1673, 0.0562], ["Si", 0.3324, 0.4984, 0.0563], ["Si", 0.4986, 0.8323, 0.057], ["Si", 0.4996, 0.3332, 0.0569], ["Si", 0.6664, 0.6671, 0.0573], ["Si", 0.833, 0.0014, 0.0565], ["Si", 0.667, 0.1675, 0.0561], ["Si", 0.8338, 0.4996, 0.0568], ["Si", 1.0, 0.8332, 0.0568], ["Si", 0.9985, 0.332, 0.056], ["C", 0.1667, 0.5, 0.0707], ["C", 0.3333, 0.8333, 0.0707], ["C", 0.1667, 1.0, 0.0707], ["C", 0.3333, 0.3333, 0.0707], ["C", 0.5, 0.6667, 0.0707], ["C", 0.5, 0.1667, 0.0707], ["C", 0.6667, 0.5, 0.0707], ["C", 0.8333, 0.8333, 0.0707], ["C", 0.6667, 1.0, 0.0707], ["C", 0.8333, 0.3333, 0.0707], ["C", 0.0, 0.6667, 0.0707], ["C", 0.0, 0.1667, 0.0707], ["Si", 0.1667, 0.5, 0.1132], ["Si", 0.3333, 0.8333, 0.1132], ["Si", 0.1667, 1.0, 0.1132], ["Si", 0.3333, 0.3333, 0.1132], ["Si", 0.5, 0.6667, 0.1132], ["Si", 0.5, 0.1667, 0.1132], ["Si", 0.6667, 0.5, 0.1132], ["Si", 0.8333, 0.8333, 0.1132], ["Si", 0.6667, 1.0, 0.1132], ["Si", 0.8333, 0.3333, 0.1132], ["Si", 0.0, 0.6667, 0.1132], ["Si", 0.0, 0.1667, 0.1132], ["C", 0.1667, 0.6667, 0.1274], ["C", 0.3333, 0.0, 0.1274], ["C", 0.1667, 0.1667, 0.1274], ["C", 0.3333, 0.5, 0.1274], ["C", 0.5, 0.8333, 0.1274], ["C", 0.5, 0.3333, 0.1274], ["C", 0.6667, 0.6667, 0.1274], ["C", 0.8333, 0.0, 0.1274], ["C", 0.6667, 0.1667, 0.1274], ["C", 0.8333, 0.5, 0.1274], ["C", 0.0, 0.8333, 0.1274], ["C", 0.0, 0.3333, 0.1274], ["Si", 0.1667, 0.6667, 0.1699], ["Si", 0.3333, 0.0, 0.1699], ["Si", 0.1667, 0.1667, 0.1699], ["Si", 0.3333, 0.5, 0.1699], ["Si", 0.5, 0.8333, 0.1699], ["Si", 0.5, 0.3333, 0.1699], ["Si", 0.6667, 0.6667, 0.1699], ["Si", 0.8333, 0.0, 0.1699], ["Si", 0.6667, 0.1667, 0.1699], ["Si", 0.8333, 0.5, 0.1699], ["Si", 0.0, 0.8333, 0.1699], ["Si", 0.0, 0.3333, 0.1699], ["C", 1.0, 0.5, 0.1839], ["C", 0.1667, 0.8333, 0.1839], ["C", 0.0, 0.0, 0.1839], ["C", 0.1667, 0.3333, 0.1839], ["C", 0.3333, 0.6667, 0.1839], ["C", 0.3333, 0.1667, 0.1839], ["C", 0.5, 0.5, 0.1839], ["C", 0.6667, 0.8333, 0.1839], ["C", 0.5, 1.0, 0.1839], ["C", 0.6667, 0.3333, 0.1839], ["C", 0.8333, 0.6667, 0.1839], ["C", 0.8333, 0.1667, 0.1839], ["Si", 1.0, 0.5, 0.2265], ["Si", 0.1667, 0.8333, 0.2265], ["Si", 0.0, 0.0, 0.2265], ["Si", 0.1667, 0.3333, 0.2265], ["Si", 0.3333, 0.6667, 0.2265], ["Si", 0.3333, 0.1667, 0.2265], ["Si", 0.5, 0.5, 0.2265], ["Si", 0.6667, 0.8333, 0.2265], ["Si", 0.5, 1.0, 0.2265], ["Si", 0.6667, 0.3333, 0.2265], ["Si", 0.8333, 0.6667, 0.2265], ["Si", 0.8333, 0.1667, 0.2265], ["C", 0.1667, 0.6667, 0.2407], ["C", 0.3333, 0.0, 0.2407], ["C", 0.1667, 0.1667, 0.2407], ["C", 0.3333, 0.5, 0.2407], ["C", 0.5, 0.8333, 0.2407], ["C", 0.5, 0.3333, 0.2407], ["C", 0.6667, 0.6667, 0.2407], ["C", 0.8333, 0.0, 0.2407], ["C", 0.6667, 0.1667, 0.2407], ["C", 0.8333, 0.5, 0.2407], ["C", 0.0, 0.8333, 0.2407], ["C", 0.0, 0.3333, 0.2407], ["H", 0.1667, 0.6667, 0.2647], ["H", 0.3333, 0.0, 0.2647], ["H", 0.1667, 0.1667, 0.2647], ["H", 0.3333, 0.5, 0.2647], ["H", 0.5, 0.8333, 0.2647], ["H", 0.5, 0.3333, 0.2647], ["H", 0.6667, 0.6667, 0.2647], ["H", 0.8333, 0.0, 0.2647], ["H", 0.6667, 0.1667, 0.2647], ["H", 0.8333, 0.5, 0.2647], ["H", 0.0, 0.8333, 0.2647], ["H", 0.0, 0.3333, 0.2647], ["O", 0.6595, 0.3177, 0.6525], ["O", 0.078, 0.8925, 0.7897], ["O", 0.7402, 0.6395, 0.7048], ["Si", 0.1637, 0.6771, 0.6636], ["N", 0.6846, 0.5435, 0.9135], ["N", 0.2741, 0.8368, 0.828], ["Si", 0.8098, 0.6785, 0.7388], ["Si", 0.827, 0.2035, 0.9181], ["N", 0.0082, 0.5677, 0.7965], ["Si", 0.6557, 0.6512, 0.6748], ["Si", 0.8812, 0.0052, 0.7328], ["N", 0.9826, 0.9864, 0.9626], ["Si", 0.634, 0.9633, 0.9489], ["Si", 0.7337, 0.9074, 0.7747], ["N", 0.141, 0.3327, 0.9579], ["O", 0.8106, 0.3412, 0.7581], ["O", 0.4807, 0.624, 0.9102], ["Si", 0.2896, 0.6958, 0.8419], ["Si", 0.4011, 0.5103, 0.7284], ["Si", 0.804, 0.2083, 0.8308], ["N", 0.341, 0.3433, 0.7106], ["O", 0.579, 0.3002, 0.8711], ["O", 0.9586, 0.3401, 0.9022], ["Al", 0.0208, 0.1449, 0.9404], ["O", 0.8109, 0.6695, 0.8598], ["Si", 0.9986, 0.4593, 0.8263], ["O", 0.4171, 0.1223, 0.9157], ["N", 0.9951, 0.2896, 0.8253], ["O", 0.6521, 0.7861, 0.6549], ["O", 0.9469, 0.8042, 0.9124], ["O", 0.3873, 0.1594, 0.8325], ["Si", 0.3326, 0.9956, 0.8463], ["O", 0.2866, 0.5651, 0.7258], ["Si", 0.3437, 0.3359, 0.6711], ["O", 0.6776, 0.1887, 0.9094], ["O", 0.7834, 0.6446, 0.6522], ["O", 0.4674, 0.0197, 0.8681], ["O", 0.5342, 0.071, 0.7536], ["O", 0.7602, 0.0979, 0.8597], ["O", 0.1126, 0.1474, 0.6906], ["O", 0.1928, 0.7089, 0.6986], ["O", 0.5007, 0.0332, 0.6538], ["O", 0.3891, 0.35, 0.9143], ["O", 0.672, 0.3667, 0.9633], ["O", 0.0194, 0.5278, 0.6527], ["Si", 0.7262, 0.1701, 0.7685], ["Si", 0.0364, 0.0147, 0.7848], ["Si", 0.1342, 0.0799, 0.8764], ["N", 0.782, 0.0614, 0.7525], ["O", 0.5748, 0.9058, 0.9155], ["N", 0.8066, 0.1383, 0.9559], ["Si", 0.5267, 0.772, 0.8921], ["O", 0.0209, 0.5037, 0.9632], ["Al", 0.1527, 0.7799, 0.7945], ["O", 0.2147, 0.2454, 0.8607], ["N", 0.122, 0.5559, 0.8545], ["O", 0.8317, 0.3725, 0.8403], ["O", 0.5018, 0.4899, 0.655], ["O", 0.3297, 0.1843, 0.9642], ["O", 0.8444, 0.9943, 0.6977], ["N", 0.9599, 0.6532, 0.7407], ["Si", 0.1991, 0.1638, 0.7221], ["Si", 0.8476, 0.6481, 0.8946], ["O", 0.217, 0.3462, 0.6523], ["O", 0.4743, 0.8597, 0.7179], ["Si", 0.5136, 0.4979, 0.8992], ["O", 0.6217, 0.6845, 0.8145], ["N", 0.2761, 0.8092, 0.7625], ["O", 0.5107, 0.9887, 0.9644], ["O", 0.5587, 0.4011, 0.8109], ["Al", 0.1456, 0.7187, 0.7342], ["O", 0.822, 0.6535, 0.9656], ["Si", 0.5594, 0.4384, 0.7758], ["O", 0.1411, 0.8532, 0.9599], ["Si", 0.4971, 0.331, 0.8432], ["N", 0.6884, 0.1316, 0.8038], ["N", 0.3194, 0.6754, 0.6558], ["O", 0.896, 0.1655, 0.6531], ["Si", 0.4621, 0.1581, 0.7353], ["N", 0.4591, 0.5224, 0.7663], ["O", 0.533, 0.5092, 0.9648], ["Si", 0.5164, 0.1826, 0.6679], ["N", 0.5473, 0.8227, 0.7768], ["O", 0.3964, 0.7441, 0.8704], ["O", 0.1988, 0.9773, 0.868], ["O", 0.2894, 0.0764, 0.7273], ["N", 0.9784, 0.0383, 0.8576], ["Si", 0.0529, 0.5113, 0.89], ["N", 0.7324, 0.5468, 0.7665], ["Si", 0.45, 0.8768, 0.753], ["Si", 0.8168, 0.9931, 0.8721], ["O", 0.3434, 0.6213, 0.8154], ["O", 0.9838, 0.9733, 0.65], ["O", 0.8697, 0.9636, 0.7988], ["O", 0.3092, 0.6368, 0.9644], ["O", 0.1824, 0.5625, 0.9144], ["O", 0.9464, 0.5743, 0.8965], ["Si", 0.6594, 0.6656, 0.8493], ["N", 0.8018, 0.8326, 0.748], ["O", 0.8675, 0.0731, 0.908], ["O", 0.4916, 0.2874, 0.7573], ["O", 0.6549, 0.8397, 0.9652], ["N", 0.0583, 0.0867, 0.7471], ["Si", 0.5375, 0.156, 0.8902], ["N", 0.1449, 0.0855, 0.9167], ["O", 0.1549, 0.8157, 0.6506], ["N", 0.3663, 0.1967, 0.6565], ["O", 0.5096, 0.627, 0.7001], ["N", 0.6795, 0.8144, 0.8713], ["N", 0.5175, 0.4956, 0.8607], ["Al", 0.3806, 0.7025, 0.6964], ["Si", 0.0799, 0.1976, 0.8348], ["Si", 0.6787, 0.5161, 0.9508], ["O", 0.5455, 0.2012, 0.7034], ["Si", 0.8793, 0.5163, 0.7678], ["O", 0.1402, 0.1568, 0.8051], ["Si", 0.1651, 0.5038, 0.9485], ["Si", 0.9602, 0.0783, 0.6721], ["Si", 0.0492, 0.9097, 0.9392], ["Si", 0.4796, 0.6562, 0.7933], ["Si", 0.3265, 0.1922, 0.9284]]}, "definitions": "The barrier for holes is the channel's valence edge less the insulator's, and that for electrons is the insulator's conduction edge less the channel's. By our own rule, the glass's valence edge passes over one filled level for every 20 anions, which in oxides usually puts it 0.2 to 0.7 eV under the highest, and with nitrogen can put it further. Its conduction edge passes over up to as many empty levels that are spread over fewer than ten atoms.", "run_times": ["r²SCAN and HSE06 on the channel's crystal (8 atoms): 8 s on 16 vCPUs (Intel Xeon).", "melt, quench and vibrations of the glass with PET-MAD, 6 runs (121 atoms): 1,968 to 2,342 s each on 4 vCPUs (AMD EPYC).", "r²SCAN relaxation of the glass in the DFT code, 6 runs (121 atoms): 79 to 375 s each on 16 vCPUs (AMD EPYC, Intel Xeon).", "levels of the glass in the DFT code, once with HSE06 and twice with dielectric-dependent PBE0, 6 runs (121 atoms): 205 to 461 s each on 16 vCPUs (AMD EPYC, Intel Xeon).", "melt and quench of the insulator on the channel with PET-MAD, 10 runs (289 atoms): 1,358 to 1,870 s each on 16 vCPUs (AMD EPYC).", "r²SCAN relaxation of the stack in the DFT code, 10 runs (385 atoms): 147 to 444 s each on 16 vCPUs (AMD EPYC, Intel Xeon)."]}